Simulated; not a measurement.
{"formula": "NiS", "space_group": "P6_3/mmc", "property": "band gap and magnetic moments under pressure", "method": {"name": "r²SCAN, from cells of slightly less and more volume with the shape and atoms relaxed, at 0 K", "program": "dft", "known_error": "In our tests of r²SCAN on nine mostly stiff crystals without moments, the gap's dE/d ln V was on average 1.0 eV from the measured one and its dE/dP 7 meV per GPa, though a soft crystal's error per GPa can be many times that, and those tests say nothing of a magnet's slopes."}, "notes": ["The remaining notes are on the crystal's structure and ground state.", "r²SCAN's large moments can open a gap in a chalcogenide or pnictide of Fe, Co or Ni that is really a metal, as FeSe is, though a real gap may also be over twice as wide.", "r²SCAN can choose the wrong magnetic order, or give one to a crystal that really has none."], "structure": {"cell": {"a": 3.466, "c": 5.395}, "sites": [["Ni", "2a", 0, 0, 0], ["S", "2c", "1/3", "2/3", 0.25]], "relaxed_in": "r²SCAN", "starting_structure": "a measured one from the Crystallography Open Database"}, "values": {"gap_slope_with_pressure_meV_per_GPa": -20.7, "gap_slope_with_log_volume_eV": 2.33, "least_direct_gap_slope_with_log_volume_eV": 1.83, "log_moment_slope_with_log_volume": 0.84, "hydrostatic_bulk_modulus_GPa": 113}, "measured": ["Measured: bulk modulus 156 GPa (NiAs type, diamond-anvil powder XRD).", "Measured: bulk modulus 156 GPa (NiAs type, isothermal, powder XRD)."], "ground_state": {"method": "r²SCAN", "program": "dft", "energy_above_hull_meV_per_atom": 0, "band_gap_eV": 0.67, "magnetic_order": "antiferromagnetic"}, "notes_on_the_results": {"notes": ["With 2% less and more volume (steps of 0.02 in ln V), and the shape and atoms relaxed, in the same magnetic order, the pressure changes by +2.35 and −2.16 GPa, which is a bulk modulus of 113 GPa. Each 1% of volume changes a by 0.31% and c by 0.38%.", "The r²SCAN gap changes by −49 meV when squeezed and by +45 meV when stretched, so dE/d ln V is 2.33 eV and dE/dP is −20.7 meV per GPa.", "The least direct gap changes by −38 meV when squeezed and by +35 meV when stretched, so its dE/d ln V is 1.83 eV and its dE/dP is −16.2 meV per GPa.", "The integral of the spin density's size, which is 0.71 μB per atom, changes by −1.74% when squeezed and by +1.61% when stretched, so d ln m/d ln V is 0.84."]}, "run_times": {"this_property": ["r²SCAN relaxation in a fixed cell, 2 runs (4 atoms, 847 k-points, spin-polarised, 1 step): 12 to 14 s each on 4 vCPUs.", "r²SCAN relaxation in a fixed cell, 3 runs (4 atoms, 847 k-points, spin-polarised, 1 step): 4 to 8 s each on 16 vCPUs (AMD EPYC), summing to 17 s.", "r²SCAN single point with band energies, 3 runs (4 atoms, 847 k-points, bands at 83 k-points, spin-polarised): 13 to 14 s each on 4 vCPUs (AMD EPYC), summing to 41 s.", "Together these used 9.0 vCPU-minutes."]}}